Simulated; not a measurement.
{"series": "On β-Si₃N₄(0001) with 6.0 F and 6.0 NH per nm², a compound of Al hands one Cl to one Si atom, and leaves with one of the surface's halogen atoms", "what_changes": "the ligands that stay", "about": "These values are gathered from the members' own records, and the series may have further members that aren't given here. A pair of members is compared in the methods that have both. The methods disagree on it if two put it in opposite orders, each by more than any stated margin, and it's otherwise too close to tell if one is within that margin. Signs are counted likewise. A percentage is null where the mean size is within the margin. Agreement between methods doesn't show that they're right.", "quantities": [{"quantity": "the barrier from the lowest earlier minimum on the surface to the saddle, in eV", "methods_and_checks": ["A model of a step in thermal atomic layer etching. Materials and reagents are varied systematically, so this pair needn't be a known or workable etch. A star marks what is bound to the surface. Each gas is the one written molecule, though some would condense or form dimers, as those of Al and Ga do strongly. Plane-wave PAW DFT on slabs in the DFT code, with no zero-point terms. A learned potential proposed the structures, r²SCAN+rVV10 converged them, and any other method is a single point on those. This sort missed our check against the temperatures at which chlorosilanes begin to exchange Cl for F on fluoride powders, which tests only an order. Over 14 cases, the path's highest point over the free reagent in r²SCAN+rVV10 put 16 of 22 like pairs (73%) in the measured order, where the mark was 75% and chance gives 50%. No other reagent or sort of surface was tested. Si(CH₃)₄, which doesn't react, lay above SiCl₄ on 5 of the 5 fluorides that have both values, where the mark was 5 of 6. No single step's measured barrier was found. RPBE has no dispersion term, so can put a state that dispersion binds, as it does a large adsorbed molecule, far too high. The methods' agreement is therefore also counted without it. A value “on a cluster” is a hybrid's on the slab, corrected to the named method on a cluster that is cut from it, and so isn't independent of that hybrid's. A search with twice the effort and another seed led DFT to a highest saddle or a product over 0.1 eV lower in 8 of 28 repeated cases (by up to 1.19 eV), and to another sort of outcome in 3. On bare oxides alone, it found a lower one in 4 of 7. "], "members": [{"member": "AlCl(CH₃)₂", "note": "F* + AlCl(CH₃)₂ → Cl* + AlF(CH₃)₂. Al goes to a terminal F of the same Si atom. The Al–F bond is already made at the path's start, and its forming may have a barrier. Its own record lists a doubt.", "r²SCAN+rVV10": 1.55, "CCSD(T) on a cluster": 1.67, "HSE06-D3(BJ)": 1.59, "rev-vdW-DF2": 1.42, "RPBE": 1.59, "ωB97M-V": 1.57}, {"member": "AlCl₂(CH₃)", "note": "F* + AlCl₂(CH₃) → Cl* + AlFCl(CH₃). Al goes to a terminal F of the same Si atom. The Al–F bond is already made at the path's start, and its forming may have a barrier. Its own record lists a doubt.", "r²SCAN+rVV10": 1.51, "CCSD(T) on a cluster": 1.64, "HSE06-D3(BJ)": 1.54, "rev-vdW-DF2": 1.39, "RPBE": 1.59, "ωB97M-V": 1.54}, {"member": "AlCl₃", "note": "F* + AlCl₃ → Cl* + AlFCl₂. Al goes to a terminal F of the same Si atom. In r²SCAN+rVV10 this path's own products lie 0.5 eV above the saddle. No path was converged up to one of its minima, so a higher saddle may lie there. Only a part of the step has a saddle."}], "agreement": {"margin": 0.03, "all methods but CCSD(T) on a cluster and RPBE": {"on_each_member's_sign": {"agree": 2, "disagree": 0}, "on_each_pair's_order": {"agree": 0, "disagree": 0, "too_close_to_tell": 1}}, "all methods": {"on_each_member's_sign": {"agree": 2, "disagree": 0}, "on_each_pair's_order": {"agree": 0, "disagree": 0, "too_close_to_tell": 1}}, "HSE06-D3(BJ) against r²SCAN+rVV10": {"on_each_member's_sign": {"agree": 2, "disagree": 0}, "on_each_pair's_order": {"agree": 1, "disagree": 0}, "mean_difference": 0.035, "mean_absolute_difference_as_percent_of_the_mean_size": 2.3, "mean_absolute_difference_in_changes_between_members_as_percent_of_their_mean_size": 25.0}, "rev-vdW-DF2 against r²SCAN+rVV10": {"on_each_member's_sign": {"agree": 2, "disagree": 0}, "on_each_pair's_order": {"agree": 0, "disagree": 0, "too_close_to_tell": 1}, "mean_difference": -0.125, "mean_absolute_difference_as_percent_of_the_mean_size": 8.2, "mean_absolute_difference_in_changes_between_members_as_percent_of_their_mean_size": 25.0}, "ωB97M-V against r²SCAN+rVV10": {"on_each_member's_sign": {"agree": 2, "disagree": 0}, "on_each_pair's_order": {"agree": 0, "disagree": 0, "too_close_to_tell": 1}, "mean_difference": 0.025, "mean_absolute_difference_as_percent_of_the_mean_size": 1.6, "mean_absolute_difference_in_changes_between_members_as_percent_of_their_mean_size": 25.0}, "CCSD(T) on a cluster against r²SCAN+rVV10": {"on_each_member's_sign": {"agree": 2, "disagree": 0}, "on_each_pair's_order": {"agree": 0, "disagree": 0, "too_close_to_tell": 1}, "mean_difference": 0.125, "mean_absolute_difference_as_percent_of_the_mean_size": 8.2, "mean_absolute_difference_in_changes_between_members_as_percent_of_their_mean_size": 25.0}, "RPBE against r²SCAN+rVV10": {"on_each_member's_sign": {"agree": 2, "disagree": 0}, "on_each_pair's_order": {"agree": 0, "disagree": 0, "too_close_to_tell": 1}, "mean_difference": 0.06, "mean_absolute_difference_as_percent_of_the_mean_size": 3.9, "mean_absolute_difference_in_changes_between_members_as_percent_of_their_mean_size": 100.0}}}, {"quantity": "the largest rise on the whole way from the reactants to the products, any desorption included, in eV", "methods_and_checks": ["A model of a step in thermal atomic layer etching. Materials and reagents are varied systematically, so this pair needn't be a known or workable etch. A star marks what is bound to the surface. Each gas is the one written molecule, though some would condense or form dimers, as those of Al and Ga do strongly. Plane-wave PAW DFT on slabs in the DFT code, with no zero-point terms. A learned potential proposed the structures, r²SCAN+rVV10 converged them, and any other method is a single point on those. This sort missed our check against the temperatures at which chlorosilanes begin to exchange Cl for F on fluoride powders, which tests only an order. Over 14 cases, the path's highest point over the free reagent in r²SCAN+rVV10 put 16 of 22 like pairs (73%) in the measured order, where the mark was 75% and chance gives 50%. No other reagent or sort of surface was tested. Si(CH₃)₄, which doesn't react, lay above SiCl₄ on 5 of the 5 fluorides that have both values, where the mark was 5 of 6. No single step's measured barrier was found. RPBE has no dispersion term, so can put a state that dispersion binds, as it does a large adsorbed molecule, far too high. The methods' agreement is therefore also counted without it. A value “on a cluster” is a hybrid's on the slab, corrected to the named method on a cluster that is cut from it, and so isn't independent of that hybrid's. A search with twice the effort and another seed led DFT to a highest saddle or a product over 0.1 eV lower in 8 of 28 repeated cases (by up to 1.19 eV), and to another sort of outcome in 3. On bare oxides alone, it found a lower one in 4 of 7. "], "members": [{"member": "AlCl(CH₃)₂", "note": "F* + AlCl(CH₃)₂ → Cl* + AlF(CH₃)₂. Al goes to a terminal F of the same Si atom. The Al–F bond is already made at the path's start, and its forming may have a barrier. Its own record lists a doubt.", "r²SCAN+rVV10": 1.55, "CCSD(T) on a cluster": 1.67, "HSE06-D3(BJ)": 1.59, "rev-vdW-DF2": 1.42, "RPBE": 1.66, "ωB97M-V": 1.57}, {"member": "AlCl₂(CH₃)", "note": "F* + AlCl₂(CH₃) → Cl* + AlFCl(CH₃). Al goes to a terminal F of the same Si atom. The Al–F bond is already made at the path's start, and its forming may have a barrier. Its own record lists a doubt.", "r²SCAN+rVV10": 1.51, "CCSD(T) on a cluster": 1.64, "HSE06-D3(BJ)": 1.54, "rev-vdW-DF2": 1.39, "RPBE": 1.59, "ωB97M-V": 1.54}, {"member": "AlCl₃", "note": "F* + AlCl₃ → Cl* + AlFCl₂. Al goes to a terminal F of the same Si atom. In r²SCAN+rVV10 this path's own products lie 0.5 eV above the saddle. No path was converged up to one of its minima, so a higher saddle may lie there. Only a part of the step has a saddle, so this path may rise further. Its own record lists a doubt.", "r²SCAN+rVV10": 1.47, "CCSD(T) on a cluster": 1.42, "HSE06-D3(BJ)": 1.46, "ωB97M-V": 1.44}]}, {"quantity": "the saddle's energy from the gas, in eV", "methods_and_checks": ["A model of a step in thermal atomic layer etching. Materials and reagents are varied systematically, so this pair needn't be a known or workable etch. A star marks what is bound to the surface. Each gas is the one written molecule, though some would condense or form dimers, as those of Al and Ga do strongly. Plane-wave PAW DFT on slabs in the DFT code, with no zero-point terms. A learned potential proposed the structures, r²SCAN+rVV10 converged them, and any other method is a single point on those. This sort missed our check against the temperatures at which chlorosilanes begin to exchange Cl for F on fluoride powders, which tests only an order. Over 14 cases, the path's highest point over the free reagent in r²SCAN+rVV10 put 16 of 22 like pairs (73%) in the measured order, where the mark was 75% and chance gives 50%. No other reagent or sort of surface was tested. Si(CH₃)₄, which doesn't react, lay above SiCl₄ on 5 of the 5 fluorides that have both values, where the mark was 5 of 6. No single step's measured barrier was found. RPBE has no dispersion term, so can put a state that dispersion binds, as it does a large adsorbed molecule, far too high. The methods' agreement is therefore also counted without it. A value “on a cluster” is a hybrid's on the slab, corrected to the named method on a cluster that is cut from it, and so isn't independent of that hybrid's. A search with twice the effort and another seed led DFT to a highest saddle or a product over 0.1 eV lower in 8 of 28 repeated cases (by up to 1.19 eV), and to another sort of outcome in 3. On bare oxides alone, it found a lower one in 4 of 7. "], "members": [{"member": "AlCl(CH₃)₂", "note": "F* + AlCl(CH₃)₂ → Cl* + AlF(CH₃)₂. Al goes to a terminal F of the same Si atom. The Al–F bond is already made at the path's start, and its forming may have a barrier. Its own record lists a doubt.", "r²SCAN+rVV10": 0.64, "CCSD(T) on a cluster": 0.76, "HSE06-D3(BJ)": 0.62, "rev-vdW-DF2": 0.67, "RPBE": 1.66, "ωB97M-V": 0.65}, {"member": "AlCl₂(CH₃)", "note": "F* + AlCl₂(CH₃) → Cl* + AlFCl(CH₃). Al goes to a terminal F of the same Si atom. The Al–F bond is already made at the path's start, and its forming may have a barrier. Its own record lists a doubt.", "r²SCAN+rVV10": 0.57, "CCSD(T) on a cluster": 0.7, "HSE06-D3(BJ)": 0.55, "rev-vdW-DF2": 0.62, "RPBE": 1.6, "ωB97M-V": 0.58}, {"member": "AlCl₃", "note": "F* + AlCl₃ → Cl* + AlFCl₂. Al goes to a terminal F of the same Si atom. In r²SCAN+rVV10 this path's own products lie 0.5 eV above the saddle. No path was converged up to one of its minima, so a higher saddle may lie there. Only a part of the step has a saddle."}], "agreement": {"margin": 0.03, "all methods but CCSD(T) on a cluster and RPBE": {"on_each_member's_sign": {"agree": 2, "disagree": 0}, "on_each_pair's_order": {"agree": 1, "disagree": 0}}, "all methods": {"on_each_member's_sign": {"agree": 2, "disagree": 0}, "on_each_pair's_order": {"agree": 1, "disagree": 0}}, "HSE06-D3(BJ) against r²SCAN+rVV10": {"on_each_member's_sign": {"agree": 2, "disagree": 0}, "on_each_pair's_order": {"agree": 1, "disagree": 0}, "mean_difference": -0.02, "mean_absolute_difference_as_percent_of_the_mean_size": 3.3, "mean_absolute_difference_in_changes_between_members_as_percent_of_their_mean_size": 0.0}, "rev-vdW-DF2 against r²SCAN+rVV10": {"on_each_member's_sign": {"agree": 2, "disagree": 0}, "on_each_pair's_order": {"agree": 1, "disagree": 0}, "mean_difference": 0.04, "mean_absolute_difference_as_percent_of_the_mean_size": 6.6, "mean_absolute_difference_in_changes_between_members_as_percent_of_their_mean_size": 28.6}, "ωB97M-V against r²SCAN+rVV10": {"on_each_member's_sign": {"agree": 2, "disagree": 0}, "on_each_pair's_order": {"agree": 1, "disagree": 0}, "mean_difference": 0.01, "mean_absolute_difference_as_percent_of_the_mean_size": 1.7, "mean_absolute_difference_in_changes_between_members_as_percent_of_their_mean_size": 0.0}, "CCSD(T) on a cluster against r²SCAN+rVV10": {"on_each_member's_sign": {"agree": 2, "disagree": 0}, "on_each_pair's_order": {"agree": 1, "disagree": 0}, "mean_difference": 0.125, "mean_absolute_difference_as_percent_of_the_mean_size": 20.7, "mean_absolute_difference_in_changes_between_members_as_percent_of_their_mean_size": 14.3}, "RPBE against r²SCAN+rVV10": {"on_each_member's_sign": {"agree": 2, "disagree": 0}, "on_each_pair's_order": {"agree": 1, "disagree": 0}, "mean_difference": 1.03, "mean_absolute_difference_as_percent_of_the_mean_size": 169.4, "mean_absolute_difference_in_changes_between_members_as_percent_of_their_mean_size": 14.3}}}, {"quantity": "the adsorption energy, in eV", "methods_and_checks": ["A model of a step in thermal atomic layer etching. Materials and reagents are varied systematically, so this pair needn't be a known or workable etch. A star marks what is bound to the surface. Each gas is the one written molecule, though some would condense or form dimers, as those of Al and Ga do strongly. Plane-wave PAW DFT on slabs in the DFT code, with no zero-point terms. A learned potential proposed the structures, r²SCAN+rVV10 converged them, and any other method is a single point on those. This sort missed our check against the temperatures at which chlorosilanes begin to exchange Cl for F on fluoride powders, which tests only an order. Over 14 cases, the path's highest point over the free reagent in r²SCAN+rVV10 put 16 of 22 like pairs (73%) in the measured order, where the mark was 75% and chance gives 50%. No other reagent or sort of surface was tested. Si(CH₃)₄, which doesn't react, lay above SiCl₄ on 5 of the 5 fluorides that have both values, where the mark was 5 of 6. No single step's measured barrier was found. RPBE has no dispersion term, so can put a state that dispersion binds, as it does a large adsorbed molecule, far too high. The methods' agreement is therefore also counted without it. A value “on a cluster” is a hybrid's on the slab, corrected to the named method on a cluster that is cut from it, and so isn't independent of that hybrid's. A search with twice the effort and another seed led DFT to a highest saddle or a product over 0.1 eV lower in 8 of 28 repeated cases (by up to 1.19 eV), and to another sort of outcome in 3. On bare oxides alone, it found a lower one in 4 of 7. "], "members": [{"member": "AlCl(CH₃)₂", "note": "F* + AlCl(CH₃)₂ → Cl* + AlF(CH₃)₂. The gas is bound as an adduct, by its Al to the surface's F. Its own record lists a doubt.", "r²SCAN+rVV10": -0.9, "CCSD(T) on a cluster": -0.91, "HSE06-D3(BJ)": -0.97, "rev-vdW-DF2": -0.75, "RPBE": 0.07, "ωB97M-V": -0.92}, {"member": "AlCl₂(CH₃)", "note": "F* + AlCl₂(CH₃) → Cl* + AlFCl(CH₃). The gas is bound as an adduct, by its Al to the surface's F. Its own record lists a doubt.", "r²SCAN+rVV10": -0.94, "CCSD(T) on a cluster": -0.94, "HSE06-D3(BJ)": -0.99, "rev-vdW-DF2": -0.76, "RPBE": 0.01, "ωB97M-V": -0.95}, {"member": "AlCl₃", "note": "F* + AlCl₃ → Cl* + AlFCl₂. The gas is bound as an adduct, by its Al to the surface's F. Its own record lists a doubt.", "r²SCAN+rVV10": -1.05, "CCSD(T) on a cluster": -1.04, "HSE06-D3(BJ)": -1.13, "rev-vdW-DF2": -0.86, "RPBE": -0.07, "ωB97M-V": -1.06}], "agreement": {"margin": 0.03, "all methods but CCSD(T) on a cluster and RPBE": {"on_each_member's_sign": {"agree": 3, "disagree": 0}, "on_each_pair's_order": {"agree": 2, "disagree": 0, "too_close_to_tell": 1}}, "all methods": {"on_each_member's_sign": {"agree": 1, "disagree": 1, "too_close_to_tell": 1}, "on_each_pair's_order": {"agree": 2, "disagree": 0, "too_close_to_tell": 1}}, "HSE06-D3(BJ) against r²SCAN+rVV10": {"on_each_member's_sign": {"agree": 3, "disagree": 0}, "on_each_pair's_order": {"agree": 2, "disagree": 0, "too_close_to_tell": 1}, "mean_difference": -0.0667, "mean_absolute_difference_as_percent_of_the_mean_size": 6.9, "mean_absolute_difference_in_changes_between_members_as_percent_of_their_mean_size": 20.0}, "rev-vdW-DF2 against r²SCAN+rVV10": {"on_each_member's_sign": {"agree": 3, "disagree": 0}, "on_each_pair's_order": {"agree": 2, "disagree": 0, "too_close_to_tell": 1}, "mean_difference": 0.173, "mean_absolute_difference_as_percent_of_the_mean_size": 18.0, "mean_absolute_difference_in_changes_between_members_as_percent_of_their_mean_size": 26.7}, "ωB97M-V against r²SCAN+rVV10": {"on_each_member's_sign": {"agree": 3, "disagree": 0}, "on_each_pair's_order": {"agree": 2, "disagree": 0, "too_close_to_tell": 1}, "mean_difference": -0.0133, "mean_absolute_difference_as_percent_of_the_mean_size": 1.4, "mean_absolute_difference_in_changes_between_members_as_percent_of_their_mean_size": 6.7}, "CCSD(T) on a cluster against r²SCAN+rVV10": {"on_each_member's_sign": {"agree": 3, "disagree": 0}, "on_each_pair's_order": {"agree": 2, "disagree": 0, "too_close_to_tell": 1}, "mean_difference": 0.0, "mean_absolute_difference_as_percent_of_the_mean_size": 0.7, "mean_absolute_difference_in_changes_between_members_as_percent_of_their_mean_size": 13.3}, "RPBE against r²SCAN+rVV10": {"on_each_member's_sign": {"agree": 1, "disagree": 1, "too_close_to_tell": 1}, "on_each_pair's_order": {"agree": 3, "disagree": 0}, "mean_difference": 0.967, "mean_absolute_difference_as_percent_of_the_mean_size": 100.3, "mean_absolute_difference_in_changes_between_members_as_percent_of_their_mean_size": 20.0}}}, {"quantity": "the reaction energy, in eV", "methods_and_checks": ["A model of a step in thermal atomic layer etching. Materials and reagents are varied systematically, so this pair needn't be a known or workable etch. A star marks what is bound to the surface. Each gas is the one written molecule, though some would condense or form dimers, as those of Al and Ga do strongly. Plane-wave PAW DFT on slabs in the DFT code, with no zero-point terms. A learned potential proposed the structures, r²SCAN+rVV10 converged them, and any other method is a single point on those. This sort missed our check against the temperatures at which chlorosilanes begin to exchange Cl for F on fluoride powders, which tests only an order. Over 14 cases, the path's highest point over the free reagent in r²SCAN+rVV10 put 16 of 22 like pairs (73%) in the measured order, where the mark was 75% and chance gives 50%. No other reagent or sort of surface was tested. Si(CH₃)₄, which doesn't react, lay above SiCl₄ on 5 of the 5 fluorides that have both values, where the mark was 5 of 6. No single step's measured barrier was found. RPBE has no dispersion term, so can put a state that dispersion binds, as it does a large adsorbed molecule, far too high. The methods' agreement is therefore also counted without it. A value “on a cluster” is a hybrid's on the slab, corrected to the named method on a cluster that is cut from it, and so isn't independent of that hybrid's. A search with twice the effort and another seed led DFT to a highest saddle or a product over 0.1 eV lower in 8 of 28 repeated cases (by up to 1.19 eV), and to another sort of outcome in 3. On bare oxides alone, it found a lower one in 4 of 7. "], "members": [{"member": "AlCl(CH₃)₂", "note": "F* + AlCl(CH₃)₂ → Cl* + AlF(CH₃)₂. Its own record lists a doubt.", "r²SCAN+rVV10": 0.44, "CCSD(T) on a cluster": 0.4, "HSE06-D3(BJ)": 0.34, "rev-vdW-DF2": 0.34, "RPBE": 0.49, "ωB97M-V": 0.39}, {"member": "AlCl₂(CH₃)", "note": "F* + AlCl₂(CH₃) → Cl* + AlFCl(CH₃). Its own record lists a doubt.", "r²SCAN+rVV10": 0.42, "CCSD(T) on a cluster": 0.38, "HSE06-D3(BJ)": 0.31, "rev-vdW-DF2": 0.33, "RPBE": 0.47, "ωB97M-V": 0.37}, {"member": "AlCl₃", "note": "F* + AlCl₃ → Cl* + AlFCl₂. Its own record lists a doubt.", "r²SCAN+rVV10": 0.42, "CCSD(T) on a cluster": 0.38, "HSE06-D3(BJ)": 0.32, "rev-vdW-DF2": 0.34, "RPBE": 0.48, "ωB97M-V": 0.38}], "agreement": {"margin": 0.03, "all methods but CCSD(T) on a cluster and RPBE": {"on_each_member's_sign": {"agree": 3, "disagree": 0}, "on_each_pair's_order": {"agree": 0, "disagree": 0, "too_close_to_tell": 3}}, "all methods": {"on_each_member's_sign": {"agree": 3, "disagree": 0}, "on_each_pair's_order": {"agree": 0, "disagree": 0, "too_close_to_tell": 3}}, "HSE06-D3(BJ) against r²SCAN+rVV10": {"on_each_member's_sign": {"agree": 3, "disagree": 0}, "on_each_pair's_order": {"agree": 0, "disagree": 0, "too_close_to_tell": 3}, "mean_difference": -0.103, "mean_absolute_difference_as_percent_of_the_mean_size": 24.2, "mean_absolute_difference_in_changes_between_members_as_percent_of_their_mean_size": null}, "rev-vdW-DF2 against r²SCAN+rVV10": {"on_each_member's_sign": {"agree": 3, "disagree": 0}, "on_each_pair's_order": {"agree": 0, "disagree": 0, "too_close_to_tell": 3}, "mean_difference": -0.09, "mean_absolute_difference_as_percent_of_the_mean_size": 21.1, "mean_absolute_difference_in_changes_between_members_as_percent_of_their_mean_size": null}, "ωB97M-V against r²SCAN+rVV10": {"on_each_member's_sign": {"agree": 3, "disagree": 0}, "on_each_pair's_order": {"agree": 0, "disagree": 0, "too_close_to_tell": 3}, "mean_difference": -0.0467, "mean_absolute_difference_as_percent_of_the_mean_size": 10.9, "mean_absolute_difference_in_changes_between_members_as_percent_of_their_mean_size": null}, "CCSD(T) on a cluster against r²SCAN+rVV10": {"on_each_member's_sign": {"agree": 3, "disagree": 0}, "on_each_pair's_order": {"agree": 0, "disagree": 0, "too_close_to_tell": 3}, "mean_difference": -0.04, "mean_absolute_difference_as_percent_of_the_mean_size": 9.4, "mean_absolute_difference_in_changes_between_members_as_percent_of_their_mean_size": null}, "RPBE against r²SCAN+rVV10": {"on_each_member's_sign": {"agree": 3, "disagree": 0}, "on_each_pair's_order": {"agree": 0, "disagree": 0, "too_close_to_tell": 3}, "mean_difference": 0.0533, "mean_absolute_difference_as_percent_of_the_mean_size": 12.5, "mean_absolute_difference_in_changes_between_members_as_percent_of_their_mean_size": null}}}]}